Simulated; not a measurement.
{"formula": "InVO4", "space_group": "P2/c", "property": "point defect", "of": {"defect": "Co on In's site"}, "method": {"name": "HSE06 supercell at one k-point, with the atoms held where r²SCAN left them after a search in PBEsol, and corrected for its size", "program": "VASP 6.6.1, with our DFT code for the band gap and the permittivities, and pydefect 0.10.1 for the correction", "known_error": "Twelve levels of V to Ni in five semiconductors, none an oxide or halide, lay 0.2 eV too near the valence band on average and up to 0.75."}, "notes": ["Charges from +4 to −2 were calculated, in a supercell of 96 atoms whose images lie 11.0 Å apart. There, at one mean-value k-point, away from Γ, VASP relaxed 36 defect structures with PBEsol, and then, with r²SCAN, the best at each charge that the defect held. A relaxation stops, often at its first step in the second functional, once it is predicted to gain under 4 meV more in the first or 8 meV in the second, and that gain is counted. One that runs out of steps may have up to 50 meV left. The size correction (after Kumagai and Oba) uses a static permittivity of 19 to 47 by axis.", "An electron that might trap itself beside it wasn't sought. Only the nearest neighbours are listed, so longer bonds may be left out.", "The remaining notes are on the crystal's structure and ground state.", "A real form can lie above another if it is made at high pressure or temperature. DFT can also misrank two forms, as r²SCAN puts rutile above anatase, and hcp Co above bcc.", "The gap in r²SCAN is typically 20 to 30% too narrow, by our tests."], "caution": "Some of these results are doubtful; see the notes after them.", "values": {"host_band_gap_eV": 3.04, "stable_charges": [3, 2, 1, 0, -1], "further_charges_may_be_stable": true, "transition_levels": [{"charges": "+3/+2", "above_valence_band_eV": 0.19, "below_conduction_band_eV": 2.85}, {"charges": "+2/+1", "above_valence_band_eV": 0.47, "below_conduction_band_eV": 2.56}, {"charges": "+1/0", "above_valence_band_eV": 0.59, "below_conduction_band_eV": 2.44}, {"charges": "0/-1", "above_valence_band_eV": 1.45, "below_conduction_band_eV": 1.58}]}, "structure": {"cell": {"a": 4.737, "b": 5.632, "c": 4.942, "beta": 92.15}, "sites": [["In", "2e", 0, 0.2005, 0.25], ["V", "2f", 0.5, 0.6809, 0.25], ["O", "4g", 0.2515, 0.1235, 0.611], ["O", "4g", 0.2897, 0.4032, 0.0441]], "relaxed_in": "r²SCAN", "starting_structure": "a calculated one from the Materials Project"}, "ground_state": {"method": "r²SCAN", "program": "our DFT code", "energy_above_hull_meV_per_atom": 57, "magnetic_order": "none"}, "notes_on_the_results": {"notes": ["VASP then ran HSE06 on six of the defect's structures and on the perfect cell, with the atoms held. Those are the states that were stable in r²SCAN or might become so, with any other spin that lay lowest in PBEsol but that neither of the two could hold, and the hybrid hasn't tested any other charge. The valence-band top is the perfect cell's highest level, moved by r²SCAN's step from its k-point to the true top, and the gap of 3.0 eV is HSE06's by our DFT code.", "As the Fermi level rises through the gap, the defect's charge goes from +3 to +2, then +1, then 0, then −1. (+3/+2) lies 0.19 eV above the valence-band top and 2.85 eV below the conduction-band bottom. (+2/+1) lies 0.47 eV above the valence-band top and 2.56 eV below the conduction-band bottom. (+1/0) lies 0.59 eV above the valence-band top and 2.44 eV below the conduction-band bottom. (0/−1) lies 1.45 eV above the valence-band top and 1.58 eV below the conduction-band bottom.", "Counting from the valence-band top, the study from r²SCAN's energies, in the same gap, has (+3/+2) at 0.69 eV; (+2/+1) at 0.80 eV; (+1/0) at 1.08 eV; (0/−1) at 1.78 eV.", "At a charge of 0, with four unpaired electrons and 80% of the atoms' spin on one Co, it has 6 O at 1.87 to 2.23 Å, where In had 6 O at 2.08 to 2.30 Å. At a charge of −1, with three unpaired electrons and 91% of the atoms' spin on one Co, it has 6 O at 2.03 to 2.14 Å, where In had 6 O at 2.08 to 2.30 Å. At a charge of +1, with five unpaired electrons and 63% of the atoms' spin on one Co, it has 6 O at 1.80 to 2.24 Å, where In had 6 O at 2.08 to 2.30 Å. At a charge of +2, with two unpaired electrons and 70% of the atoms' spin on two O, it has 6 O at 1.78 to 2.03 Å, where In had 6 O at 2.08 to 2.30 Å. At a charge of +3, with three unpaired electrons and 86% of the atoms' spin on one Co and two O, it has 6 O at 1.70 to 2.03 Å, where In had 6 O at 2.08 to 2.30 Å.", "At a charge of +4 the run of a structure that isn't among the stable ones in r²SCAN didn't finish soundly, and is left out.", "At a charge of +2, HSE06 leaves a force of 1.6 eV/Å, net of any in the perfect cell, on an atom, so that state might gain up to some tenths of an eV by relaxing.", "Where Co has a partly filled d or f shell, its levels are less sure, since its structures and spins come from semilocal functionals, and a hybrid too can misplace such a shell. At a charge of +4 a state with four unpaired electrons lay lowest in PBEsol, but had some of its charge in a band. So the one that was kept, with no unpaired electrons, may be an excited state, and that charge more stable than it seems. That near the valence-band top, and at so high a charge, (+3/+2) may not lie in the gap at all, given the error of the correction for the cell's size.", "In r²SCAN another spin lay about as low at a charge of +2. The hybrid may not have been run with that spin, so such a charge may be more stable than it seems here.", "The charge +1 is stable by only 0.06 eV, which is within this method's error, so it may not be stable at all. In such a compound of V, HSE06's gap may be too wide as well as too narrow, and the levels' depths err with it.", "The remaining notes are on the crystal's structure and ground state.", "The crystal lies 57 meV per atom above another structure of this formula, a measured one (COD 2106117) in space group Cmcm."]}, "run_times": {"this_property": ["Our DFT code, r²SCAN single point (12 atoms, 72 k-points): 10 s on 4 vCPUs (AMD EPYC).", "Our DFT code, HSE06 single point with band energies (12 atoms, 72 k-points, bands at 2 k-points): 41 s on 16 vCPUs (AMD EPYC).", "Our DFT code, r²SCAN single point with band energies (12 atoms, 160 k-points, bands at 4 k-points): 9 s on 4 vCPUs (AMD EPYC).", "Our DFT code, r²SCAN DFPT Γ-point phonons, permittivity and Born charges with their ground state (12 atoms, 108 k-points, further k-points of its own for the field's response): 29 s on 16 vCPUs (AMD EPYC).", "pydefect, finite-size charge corrections, 45 runs: 1 to 3 s each on 4 vCPUs, summing to 89 s.", "Its runs, timed or not, include those on the perfect crystal, and the semilocal search for the defect's structures."]}}